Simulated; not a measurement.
{"formula": "Mg3AuGa", "space_group": "C2/m", "property": "Bader charges", "method": {"name": "r²SCAN, with Bader's analysis of the density", "program": "our DFT code", "known_error": "In our tests on over 100 crystals, our DFT code's and VASP's mean charges of an element differed by 0.01 e in the median, and by about 0.3 e at most, in perchlorates, where our DFT code's match a calculation with all the electrons."}, "notes": ["A Bader charge is not an oxidation state: in a salt it's usually smaller, and in an alloy it also counts how the atoms share the space.", "Our own script averages the atoms' charges, and gives any maximum of the density on a bond between two like atoms of a non-metal or metalloid to those atoms.", "Electrons between the atoms, as in an electride, count as an atom's unless the density has a maximum there.", "The values leave out spin–orbit coupling."], "structure": {"cell": {"a": 9.732, "b": 4.391, "c": 9.655, "beta": 107.6}, "sites": [["Mg", "4i", 0.0967, 0, 0.3992], ["Mg", "4i", 0.2475, 0, 0.7527], ["Mg", "4i", 0.404, 0, 0.0946], ["Au", "4i", 0.1204, 0, 0.1187], ["Ga", "4i", 0.3886, 0, 0.3882]], "relaxed_in": "r²SCAN", "starting_structure": "a calculated one from the Alexandria database"}, "values": {"mean_charges_e": {"Mg": 1.52, "Au": -2.52, "Ga": -2.03}, "mean_basin_volumes_Å3": {"Mg": 7.3, "Au": 39.9, "Ga": 36.6}}, "ground_state": {"method": "r²SCAN", "program": "our DFT code", "energy_above_hull_meV_per_atom": 69, "magnetic_order": "none"}, "run_times": {"this_property": ["Our DFT code, r²SCAN single point with Bader charges (10 atoms, 480 k-points): 16 s on 16 vCPUs (AMD EPYC)."]}}